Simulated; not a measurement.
{"formula": "CuSiO3·H2O", "space_group": "R-3", "property": "relaxed structure and ground state", "method": {"name": "rev-vdW-DF2", "program": "VASP 6.6.1", "in_general": "The crystal is relaxed with density functional theory in VASP, a plane-wave PAW code, using rev-vdW-DF2, a nonlocal van der Waals functional, with spin. DFT starts from a learned potential's guess (PET-MAD or PET-OMat) where that lies near the starting structure, and from the starting structure too where the guess goes far. A few collinear magnetic orders are tried wherever a moment survives, and the relaxation keeps the starting symmetry unless such an order lowers it. All this is at 0 K, for perfectly ordered crystals, without zero-point energy, spin–orbit coupling or a Hubbard U. VASP gives the energies, forces and stresses, and our own optimiser moves the atoms and the cell, with the stress corrected for the finite cutoff."}, "values": {"volume_Å3_per_atom": 10.08, "density_g_per_cm3": 3.25, "formation_energy_eV_per_atom": -1.595, "band_gap_eV": 0.75, "least_direct_gap_eV": 0.79, "magnetic_order": "antiferromagnetic", "net_spin_moment_μB_per_formula_unit": 0.0, "largest_atomic_spin_moment_μB": 0.6}, "structure": {"cell": {"a": 14.663, "c": 7.798}, "sites": [["Cu", "18f", 0.0029, 0.4053, 0.4341], ["H", "18f", 0.0265, 0.1505, 0.9589], ["H", "18f", 0.0619, 0.889, 0.1923], ["Si", "18f", 0.0422, 0.8247, 0.5418], ["O", "18f", 0.021, 0.7195, 0.4353], ["O", "18f", 0.0467, 0.8659, 0.0718], ["O", "18f", 0.0657, 0.5578, 0.3835], ["O", "18f", 0.0713, 0.1806, 0.4159]], "relaxed_in": "rev-vdW-DF2", "starting_structure": "a measured one from the Crystallography Open Database", "before_relaxation": {"space_group": "R-3", "cell": {"a": 14.566, "c": 7.778}, "sites": [["Cu", "18f", 0.0039, 0.4065, 0.437], ["H", "18f", 0.04, 0.146, 0.941], ["H", "18f", 0.053, 0.891, 0.18], ["Si", "18f", 0.0418, 0.8244, 0.5413], ["O", "18f", 0.0188, 0.7193, 0.4359], ["O", "18f", 0.0398, 0.8578, 0.0785], ["O", "18f", 0.0656, 0.5588, 0.3806], ["O", "18f", 0.0715, 0.1809, 0.4173]]}}, "measured": ["Measured at an unlisted temperature: a = 14.566 Å and c = 7.778 Å (Ribbe et al., American Mineralogist 62, 807, 1977; COD 9000576). The relaxed volume is 1.6% larger. In the measured cell, the relaxed fractional coordinates put every atom but H within 0.13 Å of its measured place, and every H within 0.28 Å. A measured place of H is often rough, above all where it was found with X-rays, which hardly see H and put it too near the atom that it is bonded to."], "notes_on_the_results": {"notes": ["Relaxed CuSiO₃·H₂O: space group R-3, 48 atoms in the primitive cell, 10.08 Å³ per atom, 3.25 g/cm³", "Neighbours: Cu has 5 O (4 at 1.95 to 1.99 and 1 at 2.51 Å) [1 more O at 2.80 Å]. H1 has 1 O at 1.00 Å, and faces 1 O at 1.66 Å (O–H···O 161°). H2 has 1 O at 0.99 Å, and faces 1 O at 1.86 Å (O–H···O 171°). Si has 4 O (1 at 1.62, 1 at 1.64 and 2 at 1.66 Å) [SiO₄ tetrahedron, angles 106 to 113°]. O1 and O3 have 1 Si at 1.62 to 1.64 Å and 2 Cu at 1.95 to 1.99 Å. O2 has 2 H at 0.99 and 1.00 Å (110° apart) and 1 Cu at 2.51 Å. O4 has 2 Si at 1.66 Å (129° apart). The shortest Si–Si distance is 3.00 Å, Cu–Cu 3.00 Å and Cu–Si 3.10 Å.", "DFT ends in this structure both from the starting structure and from a learned potential's guess.", "Formation energy: −1.595 eV per atom, from fcc Cu (space group Fm-3m), H₂ molecules, Si (space group Fd-3m) and O₂ molecules.", "Magnetism: antiferromagnetic, with no net moment. Spins are opposed in all of the Cu–Cu pairs at 3.00 Å and in 2/3 at 3.16 Å. The spins form alternating (110) layers, 1.4 to 2.8 Å apart. The moments within atomic spheres, whose radii are about 0.4 of each atom's shortest bond and so grow with it, are Cu ±0.59; O1 ±0.13 and 0.00 μB. A doubled cell would be over our limit of 80 atoms, so spins that are one cell apart were parallel in every start.", "This is the lowest state found from five collinear starts. On the structure relaxed from parallel spins, rougher runs with fewer k-points give the states these energies in meV per Cu, by the share of Cu–Cu pairs that are opposed: this order (all at 2.98 Å and 2/3 at 3.16 Å), −22; none at 2.98 Å and 2/3 at 3.16 Å, −14.3; all at 2.98 Å and none at 3.16 Å, −10.0; parallel, 0. With each relaxed and with the full k-points, this state lies 25 meV per Cu below parallel spins. The list leaves out the state without moments, which lies at +110.", "This order shifts atoms by up to 0.02 Å, which is averaged out in the structure above. Before that averaging, 1/3 of Cu has 5 O (4 at 1.95 to 1.99 and 1 at 2.49 Å) and 2/3 has 5 O (4 at 1.95 to 1.99 and 1 at 2.52 Å).", "Band gap (rev-vdW-DF2): 0.75 eV, indirect, from the zone-boundary point k = (0.5, 0, 0.5) to the zone-boundary point k = (0.5, 0.5, 0). The least direct gap is 0.79 eV, at the zone-boundary point k = (0.5, 0, 0.5). Here k is in the reciprocal axes of the conventional cell."]}, "run_times": {"this_calculation": ["The learned potential PET-MAD, first guess at the structure, which DFT may not use (48 atoms): 19 s on 4 vCPUs (Intel Xeon).", "VASP, rev-vdW-DF2 single point, 9 runs (48 atoms): from 95 s (3×3×3 k-mesh, light settings) to 6.7 min (40 k-points, spin-polarised) on 32 vCPUs, summing to 40 min.", "The learned potential PET-OMat, finite-difference Hessian to precondition DFT's relaxation, 5 runs (48 atoms): 13 to 36 s each on 4 vCPUs (AMD EPYC), summing to 1.9 min.", "VASP, rev-vdW-DF2 relaxation, 5 runs (48 atoms, spin-polarised): from 21 min (3×3×3 k-mesh, 5 steps) to 56 min (3×3×3 k-mesh, 12 steps) on 32 vCPUs, summing to 2.6 h.", "VASP, rev-vdW-DF2 single point with band energies (48 atoms, 48 k-points, bands at 220 k-points, spin-polarised): 60 min on 32 vCPUs (AMD EPYC).", "Together these used 137 vCPU-hours."]}}